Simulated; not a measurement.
{"formula": "SrLaAgS3", "space_group": "Cmcm", "property": "electric field gradients and quadrupole couplings", "method": {"name": "r²SCAN+rVV10", "program": "dft", "known_error": "In our tests on 74 crystals, 83 quadrupole couplings of various elements lay typically 10% from the measured ones, and within 25% four times in five, though small ones can be far off."}, "notes": ["The gradients are for atoms at rest. Vzz is the tensor's principal value of largest size. A coupling is the size of eQVzz/h, for the isotope's tabulated quadrupole moment Q (Stone, IAEA, INDC(NDS)-0833, 2021). A site's number counts its element's sites in the structure's order.", "The remaining notes are on the crystal's structure and ground state.", "r²SCAN+rVV10 puts Cu's and Ag's filled d levels too high, so such a compound's gap is typically 0.6 to 1.1 eV too narrow, and can close."], "structure": {"cell": {"a": 4.14, "b": 13.256, "c": 10.737}, "sites": [["Ag", "4c", 0, 0.4768, 0.25], ["Sr", "4c", 0, 0.7522, 0.25], ["La", "4a", 0, 0, 0], ["S", "4c", 0, 0.0903, 0.25], ["S", "8f", 0, 0.3571, 0.0689]], "relaxed_in": "r²SCAN+rVV10", "starting_structure": "a calculated one from the Open Quantum Materials Database"}, "values": {"sites": {"Ag": {"Vzz_1e21_V_per_m2": 3.26, "asymmetry": 0.4}, "Sr": {"Vzz_1e21_V_per_m2": -3.48, "asymmetry": 0.42, "isotope": "87Sr", "quadrupole_coupling_size_MHz": 25.7, "highest_NQR_line_MHz": 4.22}, "La": {"Vzz_1e21_V_per_m2": 3.8, "asymmetry": 0.66, "Vzz_axis": "along c", "isotope": "139La", "quadrupole_coupling_size_MHz": 18.9, "highest_NQR_line_MHz": 3.87}, "S1": {"Vzz_1e21_V_per_m2": -5.1, "asymmetry": 0.79, "isotope": "33S", "quadrupole_coupling_size_MHz": 8.56, "highest_NQR_line_MHz": 4.71}, "S2": {"Vzz_1e21_V_per_m2": 5.91, "asymmetry": 0.02, "isotope": "33S", "quadrupole_coupling_size_MHz": 9.91, "highest_NQR_line_MHz": 4.96}}}, "ground_state": {"method": "r²SCAN+rVV10", "program": "dft", "energy_above_hull_meV_per_atom": 44, "magnetic_order": "none"}, "run_times": {"this_property": ["r²SCAN+rVV10 single point with electric field gradients (12 atoms, 144 k-points): 20 s on 4 vCPUs (AMD EPYC)."]}}